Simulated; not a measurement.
{"formula": "HoMn6Ge6", "space_group": "P6/mmm", "property": "orbital make-up of the electronic states", "method": {"name": "r²SCAN, with Löwdin's projections of the states", "program": "our DFT code", "known_error": "In our tests on 61 crystals, our DFT code and VASP agreed within 0.05 eV on a centre and 1 point on a share nine times in ten, but another choice of orbitals often changes a share by 10 to 60% of itself, and typically moves a centre by 0.1 eV, or by 0.3 for an early metal's d and 0.7 for a metal's p."}, "notes": ["Our DFT code projects the states on free atoms' orbitals, made orthogonal by Löwdin's method, and our own script averages over energy, so counts and shares are approximate.", "A shell's centre is the mean energy of the middle 80% of its filled states, over all its element's atoms, and its marks are the means around their 10% and 90% points. Its count includes its share of the bonds, so a formally empty shell has one too.", "Energies are from the Fermi level, and states are counted down to −12 eV, or −17 for Ho 5d, Ge 4s and Ge 4p. A shell may have gaps between its marks, so its centre is a mean and needn't be a level. Weight in a distant band can pull a mark far out, and the centre too.", "Densities of states are of both spins, and are converged to about 5%, except beside narrow peaks and in dips. Those at the Fermi level are averaged over about 0.1 eV, so beside a steep edge they take in its tail.", "The rest of the states lies in shells that aren't named, such as most elements' outer s, or in no orbital, as between the atoms. Most metals' empty p shells aren't projected on, so their neighbours' counts and shares take in part of that weight.", "The d shell of Ho is wide enough to take in part of the neighbours' states, so its weight in the filled states and at the Fermi level can be too high.", "The remaining notes are on the crystal's structure and ground state.", "Ho is calculated as trivalent, with its 4f electrons held in the core, so their moment and levels are left out. Its PAW file is pslibrary's, regenerated with an added f projector that was set by agreement with VASP.", "r²SCAN can give a metal moments that are too large, or that the real one lacks, and can choose the wrong order."], "values": {"filled_shells": {"Ho 5d": {"electrons_per_atom": 2.5, "centre_eV": -3.17, "lower_mark_eV": -8.9, "upper_mark_eV": -0.6}, "Mn 3d": {"electrons_per_atom": 5.9, "centre_eV": -2.08, "lower_mark_eV": -4.3, "upper_mark_eV": -0.7}, "Ge 4s": {"electrons_per_atom": 1.4, "centre_eV": -8.97, "lower_mark_eV": -11.4, "upper_mark_eV": -4.4}, "Ge 4p": {"electrons_per_atom": 2.9, "centre_eV": -3.54, "lower_mark_eV": -7.4, "upper_mark_eV": -1.1}}, "states_at_the_fermi_level_per_eV_per_atom": 0.25, "mean_states_per_eV_per_atom_in_ranges_from_the_fermi_level": {"−1.5 to 0 eV": 0.92, "−0.3 to 0 eV": 0.35, "0 to 0.3 eV": 0.31, "0 to 1.5 eV": 0.49}, "shares_at_the_fermi_level_percent": {"Mn 3d": 69, "Ge 4p": 18, "Ho 5d": 7, "Ge 4s": 1, "the rest": 5}, "states_at_the_fermi_level_per_eV_per_atom_of_its_element": {"Ho 5d": 0.24, "Mn 3d": 0.37, "Ge 4s": 0.007, "Ge 4p": 0.096}}, "structure": {"cell": {"a": 5.173, "c": 8.132}, "sites": [["Ho", "1a", 0, 0, 0], ["Mn", "6i", 0.5, 0, 0.2513], ["Ge", "2c", "1/3", "2/3", 0], ["Ge", "2d", "1/3", "2/3", 0.5], ["Ge", "2e", 0, 0, 0.344]], "relaxed_in": "r²SCAN", "starting_structure": "a calculated one from the Materials Project"}, "ground_state": {"method": "r²SCAN", "program": "our DFT code", "energy_above_hull_meV_per_atom": 23, "magnetic_order_without_4f_moments": "antiferromagnetic"}, "notes_on_the_results": {"notes": ["Within 1.5 eV of the Fermi level the density of states, per eV and atom and averaged over about 0.1 eV, is highest (1.37) at −1.05 eV. Within 1.5 eV of the Fermi level it is lowest (0.25) at the Fermi level."]}, "run_times": {"this_property": ["Our DFT code, r²SCAN single point with density of states (26 atoms, 192 k-points, 900-point k-mesh for the density of states, spin-polarised): 63 s on 16 vCPUs (AMD EPYC)."]}}